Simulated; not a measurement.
{"material": "amorphous SiO₂/largely crystalline HfO₂ with an oxide layer of 75% Sc and 25% Al", "family": "dipole layers between amorphous silica and largely crystalline hafnia", "design": {"dopant": "Sc", "codopant": "Al", "share": 25}, "added_cations_1e14_per_cm2": {"Al": 1.81, "Sc": 5.44}, "method": "Learned potentials made this structure. NEP89 quenched the two films, and PET-MAD relaxed them, and then, with every mass set to 25 u, melted the middle of the stack at 5000 K, held it at 3200 K for 4.5 ps, cooled it to 1400 K in 9 ps and then to 100 K, and relaxed it. r²SCAN at 500 eV (PAW, Γ point, dipole correction) then relaxed it for up to 12 steps, towards 0.12 eV/Å. Atoms tagged 0 stayed where the potentials put them, and those tagged 2 moved as one body. The undoped stacks' and crystalline oxides' values were calculated beforehand in the DFT code, with the same PAW files. A threshold shift is the vacuum step of a blank, which is the same stack with a layer of HfO₂, less this stack's.", "check_against_measurements": "This method missed its check: for six elements, differences between mean shifts were 0.32 V off, where 0.25 was allowed and predicting no change gives 0.44. That supports a large change's direction, and not its size. The other quantities are unchecked. Measured with Al alone, in other stacks: +40 mV for each 10¹⁴/cm² (Suarez-Segovia et al., IEEE Electron Device Letters), and +0.12 V for 0.56 nm of its oxide (Zheng et al., IEEE Transactions on Electron Devices, 2022). Measured with Sc alone, in other stacks: −0.05 V for a whole film of its oxide, with fixed charge taken out (Adachi et al., ECS Transactions 11(4), 157, 2007).", "limits": "There is no silicon channel, gate metal or fixed charge, and the layer was put at the interface by hand. The potentials have no explicit long-range electrostatics. PET-MAD's energies favour large dipoles more than r²SCAN's do, so it probably exaggerates differences between layers. The slab's free faces can set its gap. The melt's height is fixed by an assumed volume for each oxide, which the added thickness mostly repeats.", "note": "This is one small glass. Its step scatters from glass to glass by 0.6 to 1.2 V, depending on the layer, so only the mean of many is a prediction. A state's shares are as the DFT code divides it among the atoms, and another division would give other shares.", "zero_of_the_shifts": "The blank only adds HfO₂ to HfO₂, which should shift nothing, yet its vacuum step lies 0.26 ± 0.05 V from that of the stack with no layer, for an unknown cause. So the zero of these shifts is unsure by about that much, and those from the blank were mostly more negative than the measured ones. This layer's mean shift is negative from the blank and positive from the stack with no layer, so the calculation doesn't show which way it moves a threshold.", "threshold_shift_of_all_cells_V": {"mean": -0.063, "standard_error": 0.067, "cells": 127, "mean_from_the_stack_with_no_layer": 0.198}, "r2SCAN": {"vacuum_step_hafnia_less_silica_eV": -2.526, "slab_gap_eV": 3.229, "highest_filled_state_shares": {"Si": 0.01, "O": 0.94, "Hf": 0.01, "Sc": 0.04, "Al": 0.01}, "lowest_empty_state_shares": {"Si": 0.0, "O": 0.41, "Hf": 0.59, "Sc": 0.0, "Al": 0.0}, "threshold_shift_V": 0.433, "largest_force_left_eV_per_angstrom": 0.082, "dopants": {"Al": {"effective_coordination_number": 3.94, "oxygen_bond_angstrom": 1.786, "share_of_its_oxygens_on_Si": 0.14, "share_of_its_oxygens_on_Hf": 0.71}, "Sc": {"effective_coordination_number": 4.61, "oxygen_bond_angstrom": 2.072, "share_of_its_oxygens_on_Si": 0.64, "share_of_its_oxygens_on_Hf": 0.41}}, "Si_O_Si_bridges": 38, "oxygens_on_one_Si": 20, "O_O_bonds": 0}, "structure_from_the_learned_potentials": {"cell_angstrom": [10.5, 10.5, 29.0], "elements": "Si O Si Si Si O O O O Si O O Si O O O O O Si O O Si O O Si Si O Si O Si O O O O Si O O Si O Si O O O Si Si O Si Si Si O Si O O O Si O O O O O O O O Si O O O O O Si O O O Hf Hf Hf Hf Hf Hf O Hf O Hf O O O O O Hf Hf O O O O Hf O O O Hf O O O O O Hf O O O O Hf Hf Hf Hf O O O O O O O O Hf O Hf O O O Hf O O O O Hf O O O O Hf O Hf O O Hf O O O Sc O O O Al O O Sc Sc Sc Al Sc Sc O O O O O", "tags": "11110110001110111110001100100110001001000111100100111100011001000011011112122121111121212221122221111212121121221211221111211221112211222222122211111111111111111111", "positions_angstrom": [[0.434, 6.909, 11.388], [8.871, 0.242, 12.494], [5.715, 5.726, 14.362], [2.643, 7.875, 9.548], [8.864, 7.868, 6.55], [0.89, 0.325, 11.895], [0.519, 5.263, 11.641], [5.533, 2.681, 6.888], [7.373, 4.471, 6.248], [2.384, 2.802, 9.104], [4.706, 10.282, 15.696], [9.092, 4.002, 10.444], [4.744, 4.103, 11.822], [10.433, 10.126, 8.779], [3.309, 9.362, 9.644], [9.107, 1.162, 10.128], [9.849, 7.2, 10.195], [3.173, 1.57, 9.921], [8.314, 7.48, 9.662], [9.747, 3.645, 5.599], [7.304, 3.575, 8.692], [9.928, 2.061, 5.979], [1.964, 5.524, 15.684], [7.168, 5.162, 14.842], [4.35, 5.27, 9.008], [6.373, 3.944, 7.398], [1.928, 7.392, 10.915], [0.784, 9.171, 7.767], [3.167, 4.187, 8.889], [3.355, 4.957, 16.331], [10.395, 2.596, 12.084], [6.188, 0.344, 5.869], [8.029, 0.079, 7.714], [1.421, 7.861, 8.452], [0.051, 3.854, 11.03], [2.064, 2.247, 7.64], [4.922, 0.519, 8.222], [5.244, 1.614, 13.285], [10.311, 8.581, 6.63], [8.949, 4.845, 6.381], [3.718, 6.763, 9.087], [2.958, 3.359, 16.548], [5.282, 5.145, 12.931], [8.387, 4.656, 9.189], [4.21, 0.247, 9.669], [1.906, 10.106, 7.083], [2.13, 1.106, 6.507], [9.937, 1.016, 11.598], [5.07, 1.144, 6.722], [5.334, 5.141, 7.739], [6.668, 7.531, 17.309], [10.233, 8.46, 15.58], [5.37, 0.136, 10.754], [7.641, 5.991, 9.679], [7.746, 10.481, 6.109], [3.649, 1.097, 5.923], [9.071, 6.394, 5.876], [5.464, 7.318, 14.394], [5.09, 4.806, 10.388], [9.815, 1.931, 7.608], [0.899, 1.515, 5.508], [5.529, 2.335, 14.723], [9.45, 4.824, 7.938], [9.256, 0.728, 8.547], [8.181, 7.773, 8.036], [7.981, 8.925, 5.669], [3.176, 3.742, 11.95], [6.27, 0.352, 13.428], [8.751, 1.072, 5.392], [3.632, 2.238, 17.532], [7.6, 8.575, 10.568], [1.08, 3.158, 9.981], [1.936, 6.141, 19.872], [6.961, 9.14, 23.179], [3.562, 7.59, 18.68], [8.711, 6.556, 22.08], [5.209, 1.304, 22.078], [3.721, 4.544, 19.671], [5.209, 6.554, 22.081], [8.789, 6.246, 20.034], [6.981, 5.583, 19.399], [3.671, 1.108, 13.27], [6.882, 2.336, 18.737], [9.475, 3.322, 15.021], [1.708, 10.435, 23.549], [7.49, 2.61, 16.771], [10.464, 5.147, 21.601], [0.498, 0.474, 14.862], [10.46, 9.143, 23.18], [1.709, 6.554, 22.085], [10.457, 10.397, 21.596], [0.65, 3.675, 19.228], [8.164, 4.069, 18.662], [3.458, 10.392, 21.594], [10.46, 3.89, 23.182], [6.961, 2.417, 21.79], [1.708, 2.741, 23.605], [5.65, 3.917, 19.437], [8.231, 4.403, 16.332], [4.72, 9.16, 19.296], [10.136, 5.333, 17.012], [8.711, 7.992, 23.607], [3.3, 2.665, 19.062], [5.209, 10.433, 23.55], [6.798, 9.686, 19.592], [10.461, 7.673, 21.79], [2.568, 7.86, 16.915], [7.669, 8.496, 16.547], [8.708, 10.433, 23.554], [3.39, 0.193, 19.452], [8.711, 1.305, 22.08], [3.46, 9.14, 23.178], [10.427, 1.907, 18.859], [1.71, 7.994, 23.608], [5.067, 7.712, 17.107], [2.227, 8.981, 19.418], [6.962, 10.39, 21.594], [3.459, 7.666, 21.792], [4.932, 6.316, 19.916], [8.693, 9.172, 20.019], [10.062, 10.23, 17.902], [6.358, 0.932, 15.846], [10.459, 2.425, 21.787], [0.755, 7.113, 16.524], [0.145, 7.493, 18.409], [6.961, 7.667, 21.791], [8.707, 5.183, 23.552], [0.055, 9.26, 19.542], [6.977, 0.322, 18.003], [8.636, 1.617, 19.807], [5.21, 2.741, 23.604], [3.456, 5.14, 21.598], [0.001, 5.512, 19.269], [6.873, 7.73, 18.924], [6.957, 5.141, 21.596], [3.459, 2.418, 21.791], [5.208, 5.182, 23.554], [3.458, 3.889, 23.182], [8.711, 2.741, 23.607], [1.707, 1.306, 22.076], [5.343, 1.054, 19.979], [5.21, 7.992, 23.605], [6.96, 3.889, 23.18], [1.71, 5.184, 23.561], [1.788, 2.571, 14.335], [1.393, 0.893, 19.872], [0.881, 3.7, 15.611], [5.541, 2.676, 12.077], [8.418, 0.423, 15.618], [0.102, 7.677, 12.742], [9.097, 9.522, 16.482], [3.514, 5.47, 17.876], [4.646, 5.127, 15.481], [0.579, 9.401, 13.581], [7.061, 10.135, 11.664], [4.137, 8.436, 15.345], [9.747, 1.567, 15.439], [2.163, 2.144, 12.415], [2.626, 0.622, 15.074], [2.906, 0.795, 17.405], [5.207, 2.091, 17.359], [0.124, 2.222, 16.916], [7.042, 5.927, 17.32], [2.44, 9.246, 14.408]]}, "structure_after_r2SCAN": {"cell_angstrom": [10.5, 10.5, 29.0], "elements": "Si O Si Si Si O O O O Si O O Si O O O O O Si O O Si O O Si Si O Si O Si O O O O Si O O Si O Si O O O Si Si O Si Si Si O Si O O O Si O O O O O O O O Si O O O O O Si O O O Hf Hf Hf Hf Hf Hf O Hf O Hf O O O O O Hf Hf O O O O Hf O O O Hf O O O O O Hf O O O O Hf Hf Hf Hf O O O O O O O O Hf O Hf O O O Hf O O O O Hf O O O O Hf O Hf O O Hf O O O Sc O O O Al O O Sc Sc Sc Al Sc Sc O O O O O", "tags": "11110110001110111110001100100110001001000111100100111100011001000011011112122121111121212221122221111212121121221211221111211221112211222222122211111111111111111111", "positions_angstrom": [[0.422, 6.888, 11.375], [8.872, 0.178, 12.476], [5.603, 5.818, 14.224], [2.636, 7.868, 9.549], [8.864, 7.868, 6.55], [0.832, 0.318, 11.777], [0.532, 5.242, 11.603], [5.533, 2.681, 6.888], [7.373, 4.471, 6.248], [2.384, 2.802, 9.104], [4.496, 10.286, 15.527], [9.082, 4.005, 10.425], [4.707, 4.105, 11.744], [10.433, 10.126, 8.779], [3.306, 9.355, 9.644], [9.039, 1.162, 10.112], [9.848, 7.193, 10.179], [3.162, 1.558, 9.921], [8.315, 7.475, 9.65], [9.747, 3.645, 5.599], [7.304, 3.575, 8.692], [9.928, 2.061, 5.979], [1.791, 5.588, 15.423], [7.065, 5.252, 14.655], [4.35, 5.27, 9.008], [6.373, 3.944, 7.398], [1.911, 7.403, 10.92], [0.784, 9.171, 7.767], [3.167, 4.187, 8.889], [3.172, 5.053, 16.113], [10.32, 2.578, 12.057], [6.188, 0.344, 5.869], [8.029, 0.079, 7.714], [1.421, 7.861, 8.452], [0.024, 3.842, 11.02], [2.064, 2.247, 7.64], [4.922, 0.519, 8.222], [5.128, 1.621, 13.148], [10.311, 8.581, 6.63], [8.949, 4.845, 6.381], [3.718, 6.763, 9.087], [2.791, 3.456, 16.32], [5.16, 5.199, 12.827], [8.376, 4.666, 9.177], [4.201, 0.236, 9.656], [1.906, 10.106, 7.083], [2.13, 1.106, 6.507], [9.88, 1.017, 11.554], [5.07, 1.144, 6.722], [5.334, 5.141, 7.739], [6.437, 7.605, 17.084], [9.986, 8.513, 15.401], [5.352, 0.139, 10.756], [7.63, 5.995, 9.68], [7.746, 10.481, 6.109], [3.649, 1.097, 5.923], [9.071, 6.394, 5.876], [5.37, 7.408, 14.229], [5.127, 4.798, 10.34], [9.815, 1.931, 7.608], [0.899, 1.515, 5.508], [5.254, 2.351, 14.6], [9.45, 4.824, 7.938], [9.256, 0.728, 8.547], [8.181, 7.773, 8.036], [7.981, 8.925, 5.669], [3.148, 3.731, 11.831], [6.215, 0.415, 13.394], [8.751, 1.072, 5.392], [3.42, 2.322, 17.306], [7.606, 8.577, 10.561], [1.081, 3.101, 10.016], [1.694, 6.228, 19.655], [6.711, 9.215, 22.95], [3.317, 7.67, 18.47], [8.461, 6.631, 21.851], [4.958, 1.379, 21.848], [3.466, 4.622, 19.441], [4.959, 6.628, 21.852], [8.544, 6.314, 19.81], [6.739, 5.667, 19.159], [3.592, 1.047, 13.04], [6.649, 2.428, 18.51], [9.321, 3.356, 14.812], [1.458, 10.51, 23.32], [7.264, 2.681, 16.558], [10.214, 5.222, 21.372], [0.345, 0.499, 14.741], [10.21, 9.218, 22.951], [1.459, 6.629, 21.856], [10.206, 10.472, 21.367], [0.427, 3.762, 19.023], [7.943, 4.151, 18.437], [3.207, 10.467, 21.364], [10.21, 3.965, 22.953], [6.71, 2.492, 21.561], [1.457, 2.816, 23.376], [5.408, 4.006, 19.195], [8.081, 4.442, 16.13], [4.478, 9.248, 19.049], [9.954, 5.394, 16.801], [8.461, 8.066, 23.378], [3.065, 2.749, 18.83], [4.959, 10.508, 23.321], [6.562, 9.758, 19.368], [10.21, 7.748, 21.561], [2.334, 7.925, 16.711], [7.406, 8.617, 16.339], [8.457, 10.508, 23.325], [3.156, 0.273, 19.212], [8.461, 1.38, 21.85], [3.21, 9.215, 22.949], [10.204, 1.992, 18.649], [1.459, 8.069, 23.379], [4.832, 7.741, 16.907], [1.982, 9.073, 19.204], [6.711, 10.465, 21.365], [3.209, 7.741, 21.563], [4.68, 6.396, 19.699], [8.447, 9.215, 19.814], [9.827, 10.308, 17.713], [6.163, 0.937, 15.665], [10.209, 2.5, 21.558], [0.545, 7.169, 16.285], [-0.084, 7.563, 18.175], [6.71, 7.742, 21.562], [8.456, 5.258, 23.322], [-0.191, 9.31, 19.322], [6.767, 0.391, 17.795], [8.397, 1.699, 19.596], [4.96, 2.816, 23.375], [3.206, 5.215, 21.369], [-0.248, 5.589, 19.031], [6.622, 7.802, 18.704], [6.707, 5.216, 21.367], [3.208, 2.492, 21.561], [4.957, 5.257, 23.325], [3.208, 3.964, 22.952], [8.461, 2.816, 23.378], [1.457, 1.381, 21.847], [5.105, 1.129, 19.764], [4.96, 8.067, 23.376], [6.71, 3.964, 22.95], [1.459, 5.259, 23.332], [1.704, 2.545, 14.139], [1.171, 1.0, 19.662], [0.755, 3.728, 15.324], [5.523, 2.696, 11.99], [8.248, 0.507, 15.45], [0.035, 7.603, 12.743], [8.875, 9.59, 16.295], [3.253, 5.554, 17.667], [4.517, 5.25, 15.35], [0.376, 9.433, 13.443], [7.03, 10.107, 11.646], [3.932, 8.455, 15.135], [9.593, 1.61, 15.254], [2.127, 2.104, 12.191], [2.474, 0.642, 14.882], [2.671, 0.892, 17.166], [4.986, 2.115, 17.181], [-0.053, 2.31, 16.723], [6.87, 6.017, 17.096], [2.252, 9.264, 14.224]]}, "run_times": ["melt and quench of 2 cells with the learned potential PET-MAD, 64 runs (164 atoms): 2,057 to 5,938 s each on 4 vCPUs (AMD EPYC, Intel Xeon).", "r²SCAN relaxation, 128 runs (164 atoms): 103 to 852 s each on 16 vCPUs (AMD EPYC, Intel Xeon).", "HSE06 single point, 4 runs (164 atoms): 403 to 654 s each on 16 vCPUs (AMD EPYC)."]}